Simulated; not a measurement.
{"formula": "ScHfPd3", "space_group": "C2/m", "property": "optical response and colour of a metal", "method": {"name": "r²SCAN", "program": "dft", "known_error": "In our tests on 21 metals, its reflectance near 633 nm missed the measured one by 4 percentage points in the median, but by 19 to 28 in copper, TiN and AuAl₂, and in an earlier test by 38 in VN."}, "notes": ["The spectrum is that of independent particles, without local fields or spin–orbit coupling. The free electrons' damping isn't calculated, but taken as 0.1 eV. The transitions between bands are smeared by 0.1 eV, and their lifetimes, which would smooth peaks and dips, are left out.", "A reflectance is a flat surface's at normal incidence, and the colour is that of its mirror reflection in daylight. They and ε are means over polarisations. The film is free-standing and has that mean ε, and the sunlight is AM1.5G. The sphere is far smaller than the wavelength, and a value for a range is a mean over photon energy. The dip is the lowest clear local minimum from 390 to 750 nm, and its place is only rough.", "The lowest plasmon is taken as the first energy at which ε₁ rises through zero with an ε₂ under 2, or under 5 if that zero is sharp. The strongest peak of energy loss can lie far higher. Over 8 eV ε₁ often grazes zero, so the plasmon can be many eV wide, and another zero could have counted. Its energy hasn't been tested against measurement."], "structure": {"cell": {"a": 9.601, "b": 3.913, "c": 9.16, "beta": 92.89}, "sites": [["Sc", "4i", 0.1433, 0, 0.0754], ["Hf", "4i", 0.3551, 0, 0.4206], ["Pd", "4i", 0.0578, 0, 0.3626], ["Pd", "4i", 0.2514, 0, 0.7491], ["Pd", "4i", 0.4424, 0, 0.1408]], "relaxed_in": "r²SCAN", "starting_structure": "a calculated one from the Alexandria database"}, "values": {"unscreened_plasma_energy_of_free_electrons_eV": 3.59, "least_unscreened_plasma_energy_over_polarisations_eV": 3.14, "polarisation_of_plasmon_and_onset": "in the direction in which the crystal conducts best", "lowest_plasmon_eV": 10.48, "interband_onset_eV": null, "reflectance_percent": {"450 nm": 39, "550 nm": 40, "633 nm": 45, "650 nm": 47}, "permittivity_at_633_nm": {"ε1": 1.6, "ε2": 13}, "dip_in_reflectance": {"wavelength_nm": 510, "reflectance_percent": 37}, "interband_ε2": {"0.5 eV": 48, "0.75 eV": 35, "1 eV": 27, "1.25 eV": 24, "1.5 eV": 18, "2 eV": 13, "3 eV": 14, "5 eV": 12}, "colour_CIELAB": {"L*": 70, "a*": 5, "b*": 1, "C*": 5}, "sunlight_absorbed_by_an_opaque_piece_percent": 49, "daylight_through_a_10_nm_film_percent": 37, "width_of_hyperbolic_range_eV": 0.0, "absorption_of_a_small_sphere_in_water_um2_per_um3": {"400 to 700 nm": 13, "700 to 1350 nm": 6.6}, "mean_interband_ε2_from_800_to_2500_nm": 29}, "ground_state": {"method": "r²SCAN", "program": "dft", "energy_above_hull_meV_per_atom": 74, "magnetic_order": "none"}, "notes_on_the_results": {"notes": ["The free electrons' plasma energy is 3.59 eV (4.2 at 27° from a, 3.3 along b and 3.1 at 24° from c). The plasmon is given for light polarised in the direction in which the crystal conducts best. That polarisation's ε₁ first rises through zero at 1.49 eV, but with an ε₂ of 17 that is too damped to count as a plasmon. The lowest zero that is sharp, or has little loss, is the plasmon at 10.48 eV.", "Up to 8 eV, the mean ε₂ of the transitions between bands has a local peak of 16 at 3.4 eV. For light polarised in the direction in which the crystal conducts best, the ε₂ of the transitions between bands is already over 1 at 0.3 eV, the lowest energy that is looked at, so no onset is given. A clear window, in which it stays under 1 just above the plasmon, is looked for only where the plasmon lies under 5 eV.", "At 633 nm, by axis, ε is −1.2 + 15i along b, 0.03 + 14i nearly perpendicular to the bc plane and 6.1 + 11i at 7° from c. Depending on the polarisation, the reflectance runs from 38 to 51%, a contrast of 13 points.", "Between 0.5 and 5 eV, a small sphere of it in water absorbs with its most prominent peak at 2.28 eV, where its cross-section for each volume is 15 μm² per μm³ and ε is 1.6 + 11i for the polarisation that absorbs most. By 5 eV that cross-section has risen further, to 43. The sphere's plasmon needs ε₁ near −3.5 and a small ε₂.", "From 1.29 eV to 2.06 eV, ε₁ is negative for one polarisation and positive for another, and that is the widest of several such stretches. But to count as hyperbolic it has to be larger in size than ε₂ in both, and no such range is 0.05 eV wide. Within that stretch it comes nearest at 1.40 eV, where ε is −3.8 + 19i along a and 2.7 + 13i along c."]}, "run_times": {"this_property": ["r²SCAN single point with independent-particle optics (10 atoms, 384 k-points, 192-point k-mesh for the optics, 195 bands, k·p interpolation between the k-points): 1.8 min on 16 vCPUs (Intel Xeon)."]}}